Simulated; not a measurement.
{"formula": "RbKHgSe", "space_group": "F-43m", "property": "spin–orbit splittings at the band edges", "method": {"name": "r²SCAN with spin–orbit coupling", "program": "dft", "known_error": "In our tests on 11 semiconductors with no atom heavier than tellurium, r²SCAN's split-off energies were typically 5% under the measured ones (in Carrier and Wei, arXiv:cond-mat/0403409), while its gaps are usually too narrow, and its spin splittings have had only one test against measurement (Sakano et al., arXiv:1205.3005)."}, "notes": ["The bands, and so the gap, were made self-consistent with spin–orbit coupling, with no atom moved.", "Coordinates of k are in the reciprocal axes of the conventional cell.", "The remaining notes are on the crystal's structure and ground state.", "The gap in r²SCAN+rVV10 is typically 20 to 30% too narrow, by our tests.", "With spin–orbit coupling a gap in r²SCAN+rVV10 is usually too narrow, so it needn't be nearer the real one than the gap without."], "caution": "Some of these results are doubtful; see the notes after them.", "values": {"r²SCAN_gap_without_the_coupling_eV": 2.37, "r²SCAN_gap_with_the_coupling_eV": 2.07, "valence_top_at": "near k = (0.51, 0.49, 0.49)", "conduction_bottom_at": "near k = (0.51, 0.49, 0.49)", "valence_spin_splitting_meV": 0, "valence_spin_splitting_coefficient_α_eV_Å": 0.08, "conduction_spin_splitting_meV": 6, "conduction_spin_splitting_coefficient_α_eV_Å": 0.24}, "structure": {"cell": {"a": 8.015}, "sites": [["Rb", "4a", 0, 0, 0], ["K", "4b", 0.5, 0.5, 0.5], ["Hg", "4c", 0.25, 0.25, 0.25], ["Se", "4d", 0.75, 0.75, 0.75]], "relaxed_in": "r²SCAN+rVV10", "starting_structure": "a calculated one from the Alexandria database"}, "ground_state": {"method": "r²SCAN+rVV10", "program": "dft", "energy_above_hull_meV_per_atom": 63, "magnetic_order": "none"}, "notes_on_the_results": {"notes": ["Without the coupling, the valence edge at L has three levels within 461 meV. With it, the second pair of levels there lies 386 meV lower than the first, and the third 620 meV lower. The closest fit to one threefold level has a split-off energy of 296 meV. That doesn't count as a value, since levels so far apart may be unrelated, and fit by chance.", "Without the coupling, the conduction edge at L has three levels within 619 meV. With it, the second pair of levels there lies 780 meV higher than the first, and the third 1.16 eV higher. The closest fit to one threefold level has a split-off energy of 801 meV. That doesn't count as a value, since levels so far apart may be unrelated, and fit by chance.", "Spins at the valence edge: the band's two branches lie within 1 meV of each other. Near L they part by 2αk, with a linear coefficient α of 0.08 eV Å across [1 1 1] and next to nothing along it. The spins circle round the point at right angles to k, in Rashba's pattern. Their component along any one axis makes up at most 50% of their squared length, with each direction of k weighted by its splitting squared. The points that are equivalent to it, or nearly, have other axes, and over them all the share is 33%. Rashba's pattern makes up 100% of the spins' squared length, with the same weights.", "Spins at the conduction edge: the band's two branches lie 6.4 meV apart. The edge lies 0.014 Å⁻¹ from L, where time reversal makes them meet, and 1.3 meV lower than the band there. Near L they part by 2αk, with a linear coefficient α of 0.24 eV Å across [1 1 1] and next to nothing along it. The spins circle round the point at right angles to k, in Rashba's pattern. Their component along any one axis makes up at most 50% of their squared length, with each direction of k weighted by its splitting squared. The points that are equivalent to it, or nearly, have other axes, and over them all the share is 33%. Rashba's pattern makes up 100% of the spins' squared length, with the same weights."]}, "run_times": {"this_property": ["r²SCAN single point, 2 runs (4 atoms): 6 s (4×4×4 k-mesh) and 6 s (7×7×7 k-mesh) on 4 vCPUs (Intel Xeon).", "r²SCAN single point with band energies, 3 runs (4 atoms, 4×4×4 k-mesh): from 6 s (bands at 14 k-points) to 10 s (bands at 32 k-points) on 4 vCPUs (Intel Xeon), summing to 26 s.", "r²SCAN+SOC single point with band energies (4 atoms, 4×4×4 k-mesh, with a search for the band edges over many further k-points): 10 s on 16 vCPUs (Intel Xeon).", "Together these used 5.2 vCPU-minutes."]}}